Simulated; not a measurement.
{"material": "amorphous SiO₂/largely crystalline HfO₂ with an oxide layer of Pb", "family": "dipole layers between amorphous silica and largely crystalline hafnia", "design": {"dopant": "Pb", "codopant": null, "share": 50}, "added_cations_1e14_per_cm2": {"Pb": 7.26}, "method": "Learned potentials made this structure. NEP89 quenched the two films, and PET-MAD relaxed them, and then, with every mass set to 25 u, melted the middle of the stack at 5000 K, held it at 3200 K for 4.5 ps, cooled it to 1400 K in 9 ps and then to 100 K, and relaxed it. r²SCAN at 500 eV (PAW, Γ point, dipole correction) then relaxed it for up to 12 steps, towards 0.12 eV/Å. Atoms tagged 0 stayed where the potentials put them, and those tagged 2 moved as one body. The undoped stacks' and crystalline oxides' values were calculated beforehand in the DFT code, with the same PAW files. A threshold shift is the vacuum step of a blank, which is the same stack with a layer of HfO₂, less this stack's.", "check_against_measurements": "This method missed its check: for six elements, differences between mean shifts were 0.32 V off, where 0.25 was allowed and predicting no change gives 0.44. That supports a large change's direction, and not its size. The other quantities are unchecked. No measured shift was compared for Pb.", "limits": "There is no silicon channel, gate metal or fixed charge, and the layer was put at the interface by hand. The potentials have no explicit long-range electrostatics. PET-MAD's energies favour large dipoles more than r²SCAN's do, so it probably exaggerates differences between layers. The slab's free faces can set its gap. The melt's height is fixed by an assumed volume for each oxide, which the added thickness mostly repeats.", "note": "This is one small glass. Its step scatters from glass to glass by 0.6 to 1.2 V, depending on the layer, so only the mean of many is a prediction. A state's shares are as the DFT code divides it among the atoms, and another division would give other shares.", "zero_of_the_shifts": "The blank only adds HfO₂ to HfO₂, which should shift nothing, yet its vacuum step lies 0.26 ± 0.05 V from that of the stack with no layer, for an unknown cause. So the zero of these shifts is unsure by about that much, and those from the blank were mostly more negative than the measured ones.", "threshold_shift_of_all_cells_V": {"mean": -0.876, "standard_error": 0.071, "cells": 128, "mean_from_the_stack_with_no_layer": -0.611}, "r2SCAN": {"vacuum_step_hafnia_less_silica_eV": -0.241, "slab_gap_eV": 2.985, "highest_filled_state_shares": {"O": 0.79, "Si": 0.0, "Hf": 0.05, "Pb": 0.16}, "lowest_empty_state_shares": {"O": 0.42, "Si": 0.01, "Hf": 0.03, "Pb": 0.53}, "threshold_shift_V": -0.814, "largest_force_left_eV_per_angstrom": 0.094, "dopants": {"Pb": {"effective_coordination_number": 3.71, "oxygen_bond_angstrom": 2.386, "share_of_its_oxygens_on_Si": 0.24, "share_of_its_oxygens_on_Hf": 0.76}}, "Si_O_Si_bridges": 46, "oxygens_on_one_Si": 4, "O_O_bonds": 0}, "structure_from_the_learned_potentials": {"cell_angstrom": [10.5, 10.5, 30.0], "elements": "O Si O O O Si Si Si Si O O Si O O Si O O Si O O O Si O O O O O Si Si Si O O O O O Si O Si O Si O O O Si Si O O O Si Si O O Si O Si O O O O O O Si O O Si O O O O O O Si Hf O O Hf O Hf O Hf O O Hf O Hf O O O O O Hf Hf Hf O O Hf O O O Hf O Hf O Hf O O O O Hf Hf Hf Hf O Hf O O O Hf O O O O O Hf O Hf O O O O Hf O O O O Hf O O O O O Hf O O O Pb Pb O O O O O O Pb Pb Pb Pb Pb Pb O", "tags": "0001011010000111101011011110001101000101110000011001111010000110010101112222112111222211111122212211222211112211122221122121221111122111212222111111111111111111", "positions_angstrom": [[9.705, 2.914, 5.436], [5.353, 4.503, 6.847], [2.316, 9.972, 5.961], [4.477, 5.028, 10.973], [0.91, 6.389, 7.777], [8.747, 6.343, 12.235], [4.83, 9.703, 11.656], [0.956, 6.766, 6.178], [1.168, 6.663, 11.824], [6.154, 0.969, 8.043], [7.594, 1.298, 5.874], [10.492, 2.656, 8.587], [0.578, 3.699, 7.491], [7.688, 8.721, 10.304], [4.45, 2.126, 11.585], [1.376, 7.054, 10.25], [1.799, 10.016, 10.542], [9.18, 1.547, 6.213], [5.234, 9.885, 10.101], [6.654, 5.392, 6.468], [5.411, 2.868, 12.605], [2.064, 9.438, 12.047], [1.204, 1.643, 8.965], [1.725, 0.014, 13.189], [8.432, 7.89, 12.702], [4.31, 0.638, 12.213], [6.802, 4.189, 10.769], [7.882, 5.614, 7.473], [3.874, 9.891, 6.498], [2.011, 6.292, 8.963], [7.886, 5.294, 13.052], [6.088, 6.623, 9.869], [5.508, 2.968, 6.33], [2.25, 5.48, 12.156], [10.183, 0.298, 5.863], [0.75, 9.684, 6.426], [4.953, 0.424, 5.795], [7.579, 7.241, 9.7], [9.308, 1.839, 7.811], [2.943, 4.526, 11.033], [9.852, 0.218, 10.12], [2.968, 2.975, 11.562], [0.666, 5.363, 5.354], [6.073, 1.426, 6.477], [3.725, 6.947, 6.66], [9.153, 5.271, 6.629], [5.13, 4.514, 8.468], [2.272, 4.783, 9.582], [8.098, 3.548, 9.965], [10.303, 4.247, 6.17], [4.221, 5.457, 6.203], [9.754, 3.525, 9.775], [0.804, 0.1, 9.41], [8.25, 0.007, 12.158], [5.703, 5.046, 9.889], [3.804, 10.355, 8.062], [7.914, 1.995, 10.436], [2.442, 7.147, 5.724], [4.506, 8.368, 6.423], [0.769, 9.697, 8.06], [0.193, 8.203, 5.961], [7.635, 9.054, 11.903], [6.1, 9.065, 12.424], [7.91, 7.113, 8.124], [4.909, 0.551, 9.012], [1.22, 8.111, 12.535], [7.689, 4.542, 8.694], [4.636, 1.876, 9.958], [3.37, 6.848, 8.256], [3.557, 8.766, 11.955], [8.575, 6.32, 10.603], [9.041, 1.093, 11.232], [0.883, 6.537, 24.207], [0.874, 2.535, 22.639], [0.882, 5.06, 22.823], [4.381, 1.283, 24.219], [9.584, 9.114, 20.914], [0.757, 7.853, 20.478], [2.632, 5.386, 24.639], [1.232, 2.165, 20.53], [6.599, 0.813, 16.453], [5.953, 8.919, 20.981], [6.13, 3.946, 23.113], [6.132, 0.135, 24.646], [0.879, 1.28, 24.219], [7.878, 10.313, 22.825], [8.25, 4.148, 19.041], [2.662, 3.644, 21.008], [6.571, 6.505, 19.467], [4.373, 4.628, 19.062], [0.798, 2.084, 17.184], [4.494, 2.806, 20.316], [7.881, 6.536, 24.21], [4.377, 7.784, 22.632], [0.881, 10.315, 22.818], [6.417, 0.646, 18.387], [2.629, 2.577, 24.593], [7.876, 2.536, 22.633], [5.68, 1.002, 20.364], [9.654, 10.424, 19.135], [6.133, 7.826, 24.587], [7.88, 1.284, 24.217], [4.382, 10.311, 22.83], [2.631, 3.944, 23.118], [10.441, 5.486, 17.426], [7.767, 9.41, 18.918], [9.83, 1.293, 20.673], [2.215, 8.389, 16.383], [6.13, 9.198, 23.115], [9.63, 9.201, 23.103], [4.224, 9.995, 20.344], [2.398, 9.623, 17.878], [2.473, 9.055, 21.061], [4.381, 6.531, 24.214], [2.624, 7.829, 24.584], [9.623, 2.58, 24.595], [7.876, 7.786, 22.624], [6.375, 4.663, 18.458], [9.398, 6.746, 20.172], [9.632, 5.391, 24.637], [4.38, 5.06, 22.824], [1.424, 6.118, 19.743], [9.631, 7.831, 24.574], [10.14, 5.06, 19.341], [4.377, 2.532, 22.634], [2.629, 9.197, 23.109], [9.845, 0.31, 17.06], [3.704, 8.51, 18.974], [9.742, 3.841, 21.049], [3.083, 1.217, 20.501], [7.68, 7.948, 20.329], [9.632, 0.136, 24.635], [6.131, 5.384, 24.638], [4.272, 0.244, 18.183], [9.953, 1.971, 12.197], [8.174, 2.672, 20.508], [2.626, 0.134, 24.638], [8.171, 1.469, 18.887], [7.88, 5.063, 22.822], [0.883, 7.785, 22.621], [6.128, 2.577, 24.588], [9.629, 3.948, 23.118], [6.264, 3.667, 20.941], [5.648, 2.63, 18.404], [2.008, 0.611, 16.31], [4.18, 1.88, 16.352], [8.984, 4.956, 15.779], [10.32, 6.003, 12.408], [9.869, 2.802, 15.911], [0.716, 3.287, 18.911], [2.358, 3.279, 16.719], [0.651, 8.866, 18.767], [6.801, 4.883, 16.587], [5.764, 4.866, 13.409], [1.194, 2.214, 13.409], [8.473, 0.975, 15.378], [0.713, 9.37, 15.208], [2.34, 5.481, 17.473], [4.22, 6.591, 20.355], [1.151, 0.811, 18.848]]}, "structure_after_r2SCAN": {"cell_angstrom": [10.5, 10.5, 30.0], "elements": "O Si O O O Si Si Si Si O O Si O O Si O O Si O O O Si O O O O O Si Si Si O O O O O Si O Si O Si O O O Si Si O O O Si Si O O Si O Si O O O O O O Si O O Si O O O O O O Si Hf O O Hf O Hf O Hf O O Hf O Hf O O O O O Hf Hf Hf O O Hf O O O Hf O Hf O Hf O O O O Hf Hf Hf Hf O Hf O O O Hf O O O O O Hf O Hf O O O O Hf O O O O Hf O O O O O Hf O O O Pb Pb O O O O O O Pb Pb Pb Pb Pb Pb O", "tags": "0001011010000111101011011110001101000101110000011001111010000110010101112222112111222211111122212211222211112211122221122121221111122111212222111111111111111111", "positions_angstrom": [[9.705, 2.914, 5.436], [5.353, 4.503, 6.847], [2.316, 9.972, 5.961], [4.439, 5.035, 10.969], [0.91, 6.389, 7.777], [8.647, 6.367, 12.282], [4.768, 9.701, 11.654], [0.956, 6.766, 6.178], [1.081, 6.579, 11.79], [6.154, 0.969, 8.043], [7.594, 1.298, 5.874], [10.492, 2.656, 8.587], [0.578, 3.699, 7.491], [7.63, 8.713, 10.26], [4.439, 2.137, 11.6], [1.297, 7.009, 10.228], [1.785, 9.975, 10.508], [9.18, 1.547, 6.213], [5.19, 9.872, 10.1], [6.654, 5.392, 6.468], [5.377, 2.878, 12.642], [1.993, 9.399, 12.021], [1.204, 1.643, 8.965], [1.532, -0.096, 13.17], [8.413, 7.954, 12.675], [4.266, 0.637, 12.218], [6.799, 4.167, 10.767], [7.882, 5.614, 7.473], [3.874, 9.891, 6.498], [2.011, 6.292, 8.963], [7.747, 5.417, 13.169], [6.053, 6.604, 9.842], [5.508, 2.968, 6.33], [2.157, 5.406, 12.124], [10.183, 0.298, 5.863], [0.75, 9.684, 6.426], [4.953, 0.424, 5.795], [7.538, 7.219, 9.695], [9.308, 1.839, 7.811], [2.928, 4.496, 11.012], [9.842, 0.222, 10.119], [2.969, 2.951, 11.5], [0.666, 5.363, 5.354], [6.073, 1.426, 6.477], [3.725, 6.947, 6.66], [9.153, 5.271, 6.629], [5.13, 4.514, 8.468], [2.27, 4.776, 9.55], [8.075, 3.538, 9.939], [10.303, 4.247, 6.17], [4.221, 5.457, 6.203], [9.741, 3.52, 9.768], [0.788, 0.103, 9.409], [8.116, 0.036, 12.056], [5.673, 5.027, 9.925], [3.804, 10.355, 8.062], [7.875, 1.969, 10.312], [2.442, 7.147, 5.724], [4.506, 8.368, 6.423], [0.769, 9.697, 8.06], [0.193, 8.203, 5.961], [7.56, 9.058, 11.847], [6.039, 9.039, 12.403], [7.91, 7.113, 8.124], [4.909, 0.551, 9.012], [1.192, 8.032, 12.473], [7.689, 4.542, 8.694], [4.666, 1.864, 9.969], [3.37, 6.848, 8.256], [3.5, 8.765, 11.967], [8.504, 6.318, 10.647], [8.973, 1.108, 11.186], [0.892, 5.711, 23.779], [0.884, 1.709, 22.211], [0.892, 4.234, 22.395], [4.39, 0.457, 23.791], [9.588, 8.27, 20.495], [0.749, 6.993, 20.063], [2.642, 4.56, 24.211], [1.255, 1.346, 20.137], [6.619, -0.099, 16.075], [5.992, 8.103, 20.559], [6.14, 3.12, 22.685], [6.142, -0.692, 24.218], [0.888, 0.454, 23.791], [7.888, 9.487, 22.397], [8.215, 3.303, 18.537], [2.672, 2.832, 20.572], [6.568, 5.662, 19.018], [4.366, 3.794, 18.589], [0.888, 1.196, 16.838], [4.511, 1.982, 19.893], [7.89, 5.71, 23.782], [4.387, 6.958, 22.204], [0.89, 9.489, 22.39], [6.46, -0.251, 18.013], [2.639, 1.75, 24.165], [7.885, 1.71, 22.205], [5.73, 0.2, 19.973], [9.676, 9.601, 18.789], [6.143, 7.0, 24.159], [7.889, 0.458, 23.789], [4.391, 9.485, 22.402], [2.64, 3.118, 22.689], [10.369, 4.627, 16.933], [7.792, 8.551, 18.493], [9.83, 0.49, 20.288], [2.243, 7.491, 16.086], [6.14, 8.372, 22.687], [9.639, 8.374, 22.675], [4.265, 9.175, 19.977], [2.459, 8.721, 17.563], [2.468, 8.233, 20.613], [4.391, 5.705, 23.786], [2.634, 7.003, 24.156], [9.632, 1.754, 24.167], [7.886, 6.96, 22.196], [6.33, 3.838, 17.973], [9.392, 5.901, 19.724], [9.641, 4.565, 24.209], [4.389, 4.234, 22.396], [1.397, 5.274, 19.251], [9.64, 7.005, 24.146], [10.097, 4.215, 18.88], [4.387, 1.706, 22.206], [2.639, 8.371, 22.681], [9.894, -0.493, 16.711], [3.811, 7.627, 18.614], [9.715, 3.044, 20.595], [3.119, 0.404, 20.099], [7.684, 7.1, 19.913], [9.641, -0.69, 24.207], [6.14, 4.558, 24.21], [4.334, -0.631, 17.84], [9.803, 2.004, 12.193], [8.149, 1.856, 20.079], [2.636, -0.692, 24.21], [8.187, 0.623, 18.49], [7.89, 4.237, 22.394], [0.892, 6.959, 22.193], [6.137, 1.751, 24.16], [9.638, 3.122, 22.69], [6.267, 2.872, 20.502], [5.686, 1.794, 17.962], [2.119, -0.294, 16.061], [4.27, 0.984, 15.928], [9.015, 3.998, 15.316], [10.224, 5.981, 12.434], [10.093, 1.878, 15.394], [0.724, 2.46, 18.486], [2.395, 2.41, 16.293], [0.65, 8.021, 18.372], [6.643, 4.096, 16.034], [5.704, 4.743, 13.852], [1.092, 2.111, 13.447], [8.5, 0.072, 15.002], [0.685, 8.595, 15.01], [2.321, 4.649, 17.044], [4.228, 5.732, 19.96], [1.175, -0.046, 18.528]]}, "run_times": ["melt and quench of 2 cells with the learned potential PET-MAD, 64 runs (160 atoms): 1,930 to 5,071 s each on 4 vCPUs (AMD EPYC, Intel Xeon).", "r²SCAN relaxation, 128 runs (160 atoms): 90 to 915 s each on 16 vCPUs (AMD EPYC, Intel Xeon).", "HSE06 single point, 4 runs (160 atoms): 415 to 471 s each on 16 vCPUs (AMD EPYC)."]}